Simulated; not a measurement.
{"property": "hyperfine couplings of a paramagnetic defect, as ESR and ENDOR would see them", "host": "hafnon, HfSiO₄", "formula": "HfSiO4", "defect": "Si on a site of Hf", "symbol": "Si_Hf", "charge": -1, "spin_S": "1/2", "method": "Every coupling is calculated by DFT, and not measured, in the plane-wave PAW program VASP 6.6.1 (a patched build), with the tensors as in Szász, Hornos, Marsman and Gali (Phys. Rev. B 88, 075202). Each is under its method's name: the screened hybrid HSE06; DD-PBE0, an unscreened hybrid with a share of 1/ε∞ = 0.269 of exact exchange (with ε∞ from r²SCAN in our DFT code); the meta-GGA r²SCAN; or the GGA PBEsol. With less exact exchange a trapped carrier tends to spread further. The cell has 180 sites, on r²SCAN's lattice from our DFT code, with the Γ point alone, a cutoff of 400 eV and the PAW files Hf_sv, O and Si_GW. The starting structure and the spin came from an earlier search over sites, shapes and spins, in r²SCAN and HSE06 in our DFT code. HSE06 relaxed it at that spin, aiming at forces under 0.05 eV/Å. Each method was then made self-consistent at that one structure and spin, from HSE06's orbitals. The contact term includes VASP's perturbative term for the core's polarisation at O, which VASP finds with a GGA's potential in every method. It leaves out the frozen core's polarisation at Hf and Si. No quadrupole coupling is given for Hf, as the field gradient there depends too much on the PAW file or on spin–orbit coupling. The calculation is scalar-relativistic, with no spin–orbit coupling, and so has no g shift and no orbital term. It has no vibrations either. Nuclear spins, moments and abundances are from EasySpin's table, after Stone (IAEA INDC(NDS)-0658 and 0650).", "lab_check": "For nuclei other than transition-metal guests' own, the method passed its check against 73 measured couplings of 45 centres: HSE06's median error in a coupling's size was 7%, with 65 within 30%. DD-PBE0's was 7%, r²SCAN's 10% and PBEsol's 19%. HSE06's median error in 16 measured quadrupole couplings' sizes was 8%, and 58 of 71 centres had the point group of their source's model. Signs weren't checked, and many of the measured values were read from abstracts or from others' tables. Another 8 measured centres have no finished calculation.", "known_error": "In tests in HSE06 on a few centres, the largest coupling of the atom with the most spin changed by up to 7% in a cell twice as large (5 centres, in SiC, AlN, Si₃N₄ and HfO₂), by up to 3% with a higher cutoff and finer grids (9 centres), and by under 1% when relaxed further (10). In the first two of those tests, weaker couplings changed by up to 11% and 6%. All of those were at the Γ point. For five more centres in smaller cells of InGaZnO₄, In₂O₃ and ZnO, three of them at a mean-value point, the higher cutoff and finer grids changed none by over 4%. In narrower gaps the spin reaches further, and the errors are larger: for Se⁺ in Si, in PBEsol, 512 sites on a mesh changed the nearest Si's coupling by about 20%, and a weaker one by over a factor of two. Each PAW file was tested on a few small radicals or free ions, against all-electron X2C in PySCF in the same functional, with the coupling's operator by our own code. Each isotope below has VASP's error in a for the worst test with s-like spin, and for the worst with pure p or d spin, whose a comes from polarisation alone, where there was such a test. Those errors are percentages of the all-electron HSE06 value, and a positive one lies on the side away from zero. With p or d spin, much of r²SCAN's and PBEsol's difference from HSE06 in a is this error in the core's treatment, so b and the atoms' spins compare the functionals more fairly. The field gradients weren't tested in that way. Quadrupole couplings of B, Zn, Ga, Ge and In may be somewhat off. Searching 61 defects again, with three times the random moves, found a lower state at 7 of their 183 stable charges (4%).", "definitions": "Couplings are for H = S·A·I, with the state's whole spin S, and include the sign of the isotope's magnetic moment. The isotropic part a is the contact term. The axial part b is half of the dipolar principal value of largest size, so an axial tensor has a + 2b along its axis and a − b across it. At g = 2, 28.0 MHz splits a line by 1 mT. Vzz is the electric field gradient's principal value of largest size, and η is |Vxx − Vyy|/|Vzz|. In the methods other than HSE06, b and Vzz are from the principal values whose axes lie nearest to HSE06's. An atom's spin is the net spin, in electrons, of all the space that is nearer to it than to any other atom, so a vacancy's is shared among its neighbours. The parts by angular momentum are those within its PAW sphere, which misses much of a diffuse orbital and can take in some of a neighbour's. Places are in Å from the defect's middle. They and the axes are in the Cartesian frame of the primitive cell below. A small v is a vacancy.", "structure_in_HSE06": {"in_words": "One Si lies 0.57 Å from an 8-fold site of Hf, with 3 O at 1.74 to 1.78 Å.", "atoms_as_element_x_y_z_spin": ["Si 0.00 0.00 0.00 0.62", "O 1.62 0.17 0.61 0.05", "O -0.27 -1.72 -0.17 0.05", "O 0.73 0.21 -1.61 0.03", "O -0.34 2.38 -0.12 0.06", "O -1.74 0.23 -1.79 0.03", "O -0.37 -1.01 2.28 0.04", "O -2.62 0.24 0.63 0.05", "Si -0.49 0.26 -2.75 0.00", "O -0.39 1.60 2.39 0.02"]}, "spin_on_all_atoms_by_element": {"HSE06": {"Hf": 0.01, "O": 0.35, "Si": 0.64}, "DD-PBE0": {"Hf": 0.01, "O": 0.35, "Si": 0.64}, "r²SCAN": {"Hf": 0.01, "O": 0.34, "Si": 0.64}, "PBEsol": {"Hf": 0.01, "O": 0.38, "Si": 0.6}}, "isotopes": {"²⁹Si": {"I": "1/2", "γ/2π_MHz/T": -8.465, "natural_abundance_percent": 4.6832, "tests_on_radicals": {"with s-like spin": {"all_electron_a_in_HSE06_MHz": -416, "VASP's_error_percent": {"HSE06": 1, "r²SCAN": -5, "PBEsol": 2}}, "with pure p spin": {"all_electron_a_in_HSE06_MHz": -145, "VASP's_error_percent": {"HSE06": 3, "r²SCAN": -15, "PBEsol": 8}}, "VASP's_error_in_b_in_HSE06_percent": -1}}, "¹⁷O": {"I": "5/2", "γ/2π_MHz/T": -5.774, "Q_barn": -0.0256, "natural_abundance_percent": 0.038, "tests_on_radicals": {"with s-like spin": {"all_electron_a_in_HSE06_MHz": -275, "VASP's_error_percent": {"HSE06": 3, "r²SCAN": 15, "PBEsol": 6}}, "with pure p spin": {"all_electron_a_in_HSE06_MHz": -58.8, "VASP's_error_percent": {"HSE06": 5, "r²SCAN": 69, "PBEsol": 19}}, "VASP's_error_in_b_in_HSE06_percent": 2}}, "¹⁷⁷Hf": {"I": "7/2", "γ/2π_MHz/T": 1.728, "Q_barn": 3.37, "natural_abundance_percent": 18.6, "tests_on_radicals": {"with pure d spin": "none", "with s-like spin": {"all_electron_a_in_HSE06_MHz": 511, "VASP's_error_percent": {"HSE06": 10, "r²SCAN": 10, "PBEsol": 12}}, "VASP's_error_in_b_in_HSE06_percent": -7}}}, "about_the_shells": "No symmetry was imposed on the runs. The approximate point group has those of the crystal's operations that keep the nearby atoms within 0.07 Å (0.2 Å in a flexible network, if its bonds match), and the main spins and their couplings within 15%, in HSE06 or on a mesh if one was run. Spins and tensors are averaged over it, since the supercell and its k-point often have less symmetry than the defect. Where they split like nuclei by more than that, the group found is too low. A shell is the nuclei of one element that lie about as far from the defect's middle and whose principal values match within about 5% of the largest, by symmetry or by chance. Its values are their mean, and its place, neighbours and axis are those of one of them. Only the defect's own atoms, those with the most spin and the most strongly coupled are given, and none that lies nearly as close to the defect's image in the next cell. The values are for one frozen structure, whose spin can be gathered on fewer atoms than ESR finds. A real centre that hops or tunnels between like distortions shows their average, and one on another of the host's sites may differ.", "approximate_point_group": "C1", "shells": [{"nucleus": "²⁹Si", "count": 1, "role": "the defect's own and the one with the most spin in HSE06", "place_Å": "0.00 0.00 0.00", "neighbours": "3 O at 1.74 to 1.78 Å", "spin_on_each_atom": {"HSE06": 0.618, "DD-PBE0": 0.62, "r²SCAN": 0.625, "PBEsol": 0.58}, "spin_in_its_sphere_in_HSE06": {"s": 0.274, "p": 0.146, "d": 0.003}, "isotropic_a_MHz": {"HSE06": -2627, "DD-PBE0": -2643, "r²SCAN": -2598, "PBEsol": -2482}, "axial_b_MHz": {"HSE06": -48.8, "DD-PBE0": -49.2, "r²SCAN": -49.1, "PBEsol": -43.1}, "principal_values_in_HSE06_MHz": [-2725, -2580, -2577], "axis_of_b_in_HSE06": "0.75 -0.49 -0.43"}, {"nucleus": "¹⁷O", "count": 1, "place_Å": "-0.34 2.38 -0.12", "from_the_nearest_atom_with_the_most_spin_Å": 2.41, "neighbours": "1 Si at 1.60 Å and 1 Hf at 2.15 Å", "spin_on_each_atom": {"HSE06": 0.065, "DD-PBE0": 0.065, "r²SCAN": 0.064, "PBEsol": 0.068}, "spin_in_its_sphere_in_HSE06": {"s": 0.01, "p": 0.039}, "isotropic_a_MHz": {"HSE06": -92.6, "DD-PBE0": -93.0, "r²SCAN": -98.3, "PBEsol": -88.6}, "core's_part_of_a_in_HSE06_MHz": 5.0, "axial_b_MHz": {"HSE06": -7.91, "DD-PBE0": -7.92, "r²SCAN": -7.91, "PBEsol": -7.99}, "principal_values_in_HSE06_MHz": [-108, -84.8, -84.6], "axis_of_b_in_HSE06": "0.01 1.00 -0.02", "quadrupole_coupling_eQVzz/h_MHz": {"HSE06": 2.73, "DD-PBE0": 2.72, "r²SCAN": 2.56, "PBEsol": 2.54}, "η_in_HSE06": 0.8}, {"nucleus": "¹⁷O", "count": 1, "place_Å": "-0.27 -1.72 -0.17", "from_the_nearest_atom_with_the_most_spin_Å": 1.75, "neighbours": "2 Si at 1.65 to 1.75 Å and 1 Hf at 2.35 Å", "spin_on_each_atom": {"HSE06": 0.049, "DD-PBE0": 0.049, "r²SCAN": 0.047, "PBEsol": 0.05}, "spin_in_its_sphere_in_HSE06": {"s": 0.009, "p": 0.034}, "isotropic_a_MHz": {"HSE06": -78.2, "DD-PBE0": -78.4, "r²SCAN": -78.1, "PBEsol": -77.0}, "core's_part_of_a_in_HSE06_MHz": 4.7, "axial_b_MHz": {"HSE06": -7.68, "DD-PBE0": -7.7, "r²SCAN": -7.49, "PBEsol": -7.34}, "principal_values_in_HSE06_MHz": [-93.6, -70.7, -70.4], "axis_of_b_in_HSE06": "-0.22 0.97 0.08", "quadrupole_coupling_eQVzz/h_MHz": {"HSE06": -5.03, "DD-PBE0": -5.03, "r²SCAN": -4.85, "PBEsol": -4.68}, "η_in_HSE06": 0.69}, {"nucleus": "¹⁷O", "count": 1, "place_Å": "1.62 0.17 0.61", "from_the_nearest_atom_with_the_most_spin_Å": 1.74, "neighbours": "2 Si at 1.66 to 1.74 Å and 1 Hf at 2.29 Å", "spin_on_each_atom": {"HSE06": 0.048, "DD-PBE0": 0.048, "r²SCAN": 0.046, "PBEsol": 0.049}, "spin_in_its_sphere_in_HSE06": {"s": 0.007, "p": 0.034}, "isotropic_a_MHz": {"HSE06": -66.5, "DD-PBE0": -66.6, "r²SCAN": -66.6, "PBEsol": -66.1}, "core's_part_of_a_in_HSE06_MHz": 5.05, "axial_b_MHz": {"HSE06": -7.8, "DD-PBE0": -7.82, "r²SCAN": -7.6, "PBEsol": -7.51}, "principal_values_in_HSE06_MHz": [-82.1, -59.0, -58.4], "axis_of_b_in_HSE06": "0.99 -0.13 -0.10", "quadrupole_coupling_eQVzz/h_MHz": {"HSE06": -5.01, "DD-PBE0": -5.02, "r²SCAN": -4.83, "PBEsol": -4.67}, "η_in_HSE06": 0.68}, {"nucleus": "¹⁷O", "count": 1, "place_Å": "-2.62 0.24 0.63", "from_the_nearest_atom_with_the_most_spin_Å": 2.7, "neighbours": "1 Si at 1.59 Å and 1 Hf at 2.08 Å", "spin_on_each_atom": {"HSE06": 0.049, "DD-PBE0": 0.049, "r²SCAN": 0.049, "PBEsol": 0.052}, "spin_in_its_sphere_in_HSE06": {"s": 0.006, "p": 0.024}, "isotropic_a_MHz": {"HSE06": -55.6, "DD-PBE0": -55.9, "r²SCAN": -60.6, "PBEsol": -53.6}, "core's_part_of_a_in_HSE06_MHz": 3.1, "axial_b_MHz": {"HSE06": -5.02, "DD-PBE0": -5.04, "r²SCAN": -5.13, "PBEsol": -5.34}, "principal_values_in_HSE06_MHz": [-65.6, -50.6, -50.5], "axis_of_b_in_HSE06": "1.00 -0.02 -0.02", "quadrupole_coupling_eQVzz/h_MHz": {"HSE06": -2.66, "DD-PBE0": -2.67, "r²SCAN": -2.53, "PBEsol": -2.39}, "η_in_HSE06": 0.31}, {"nucleus": "¹⁷O", "count": 1, "place_Å": "0.73 0.21 -1.61", "from_the_nearest_atom_with_the_most_spin_Å": 1.78, "neighbours": "2 Si at 1.67 to 1.78 Å and 1 Hf at 2.22 Å", "spin_on_each_atom": {"HSE06": 0.033, "DD-PBE0": 0.032, "r²SCAN": 0.03, "PBEsol": 0.033}, "spin_in_its_sphere_in_HSE06": {"s": 0.002, "p": 0.025}, "isotropic_a_MHz": {"HSE06": -19.9, "DD-PBE0": -20.0, "r²SCAN": -19.9, "PBEsol": -18.8}, "core's_part_of_a_in_HSE06_MHz": 4.29, "axial_b_MHz": {"HSE06": -6.0, "DD-PBE0": -6.01, "r²SCAN": -5.75, "PBEsol": -5.74}, "principal_values_in_HSE06_MHz": [-31.9, -13.9, -13.8], "axis_of_b_in_HSE06": "-0.57 0.15 0.81", "quadrupole_coupling_eQVzz/h_MHz": {"HSE06": 4.39, "DD-PBE0": 4.39, "r²SCAN": 4.16, "PBEsol": 4.06}, "η_in_HSE06": 0.55}, {"nucleus": "¹⁷O", "count": 1, "place_Å": "-0.37 -1.01 2.28", "from_the_nearest_atom_with_the_most_spin_Å": 2.52, "neighbours": "1 Si at 1.61 Å and 1 Hf at 2.02 Å", "spin_on_each_atom": {"HSE06": 0.035, "DD-PBE0": 0.035, "r²SCAN": 0.034, "PBEsol": 0.037}, "spin_in_its_sphere_in_HSE06": {"s": 0.002, "p": 0.02}, "isotropic_a_MHz": {"HSE06": -21.4, "DD-PBE0": -21.5, "r²SCAN": -24.0, "PBEsol": -19.4}, "core's_part_of_a_in_HSE06_MHz": 3.31, "axial_b_MHz": {"HSE06": -4.7, "DD-PBE0": -4.71, "r²SCAN": -4.65, "PBEsol": -4.72}, "principal_values_in_HSE06_MHz": [-30.8, -16.7, -16.7], "axis_of_b_in_HSE06": "0.01 -0.53 0.85", "quadrupole_coupling_eQVzz/h_MHz": {"HSE06": -3.39, "DD-PBE0": -3.4, "r²SCAN": -3.16, "PBEsol": -3.01}, "η_in_HSE06": 0.33}, {"nucleus": "¹⁷⁷Hf", "count": 1, "place_Å": "-0.43 6.83 0.28", "from_the_nearest_atom_with_the_most_spin_Å": 6.85, "neighbours": "8 O at 2.07 to 2.27 Å", "spin_on_each_atom": {"HSE06": 0.001, "DD-PBE0": 0.001, "r²SCAN": 0.001, "PBEsol": 0.002}, "spin_in_its_sphere_in_HSE06": {"d": 0.001}, "isotropic_a_MHz": {"HSE06": 2.26, "DD-PBE0": 2.2, "r²SCAN": 2.42, "PBEsol": 3.35}, "axial_b_MHz": {"HSE06": 0.13, "DD-PBE0": 0.12, "r²SCAN": 0.12, "PBEsol": 0.17}, "principal_values_in_HSE06_MHz": [2.51, 2.16, 2.11], "axis_of_b_in_HSE06": "0.07 0.96 0.29"}], "agreement_between_methods": {"about": "Each is against HSE06. The overlap is 1 − Σ|s − s′|/Σ(|s| + |s′|) over all atoms, and is 1 where their spins are the same. The counts and the mean are over the shells above that have a principal value of 5 MHz or more in HSE06, and the mean is of the changes' sizes, in the principal value whose axis lies nearest to that of HSE06's largest. DD-PBE0 has nearly HSE06's share of exact exchange in this host, so their agreement is little test.", "DD-PBE0": {"overlap_of_the_atoms'_spins": 1.0, "shells_with_the_same_sign_of_a": "7 of 7", "same_strongest_shell": true, "mean_change_in_the_largest_principal_value_percent": 0}, "r²SCAN": {"overlap_of_the_atoms'_spins": 0.99, "shells_with_the_same_sign_of_a": "7 of 7", "same_strongest_shell": true, "mean_change_in_the_largest_principal_value_percent": 4}, "PBEsol": {"overlap_of_the_atoms'_spins": 0.96, "shells_with_the_same_sign_of_a": "7 of 7", "same_strongest_shell": true, "mean_change_in_the_largest_principal_value_percent": 4}}, "host_crystal": {"space_group": "I4_1/amd", "primitive_cell_Å": ["3.2906 3.2906 2.9854", "-3.2906 -3.2906 2.9854", "3.2906 -3.2906 -2.9854"], "supercell_matrix": [[3, 1, 1], [-1, 0, 2], [-2, -3, -2]], "nearest_image_Å": 13.7}, "run_times": ["a rough start in PBEsol or PBEsol+U, an HSE06 relaxation, and the couplings in HSE06 and then in the three other methods, in VASP (180 atoms): 11,518 s on 16 vCPUs (AMD EPYC)."]}